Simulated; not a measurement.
{"formula": "CuAu5Si", "space_group": "P4/mmm", "property": "orbital make-up of the electronic states", "method": {"name": "r²SCAN, with Löwdin's projections of the states", "program": "our DFT code", "known_error": "In our tests on 61 crystals, our DFT code and VASP agreed within 0.05 eV on a centre and 1 point on a share nine times in ten, but another choice of orbitals often changes a share by 10 to 60% of itself, and typically moves a centre by 0.1 eV, or by 0.3 for an early metal's d and 0.7 for a metal's p."}, "notes": ["Our DFT code projects the states on free atoms' orbitals, made orthogonal by Löwdin's method, and our own script averages over energy, so counts and shares are approximate.", "A shell's centre is the mean energy of the middle 80% of its filled states, over all its element's atoms, and its marks are the means around their 10% and 90% points. Its count includes its share of the bonds, so a formally empty shell has one too.", "Energies are from the Fermi level, and states are counted down to −12 eV, or −17 for Si 3p. A shell may have gaps between its marks, so its centre is a mean and needn't be a level. Weight in a distant band can pull a mark far out, and the centre too.", "Densities of states are of both spins, and are converged to about 5%, except beside narrow peaks and in dips. Those at the Fermi level are averaged over about 0.1 eV, so beside a steep edge they take in its tail.", "These states are calculated without spin–orbit coupling, which would split Au 5d."], "caution": "Some of these results are doubtful; see the notes after them.", "structure": {"cell": {"a": 4.145, "c": 6.878}, "sites": [["Cu", "1a", 0, 0, 0], ["Au", "1c", 0.5, 0.5, 0], ["Au", "4i", 0, 0.5, 0.2842], ["Si", "1b", 0, 0, 0.5]], "relaxed_in": "r²SCAN", "starting_structure": "a calculated one from the Alexandria database"}, "values": {"filled_shells": {"Cu 3d": {"electrons_per_atom": 9.8, "centre_eV": -2.43, "lower_mark_eV": -3.9, "upper_mark_eV": -1.9}, "Au 5d": {"electrons_per_atom": 9.7, "centre_eV": -4.82, "lower_mark_eV": -6.7, "upper_mark_eV": -2.6}, "Si 3p": {"electrons_per_atom": 3.1, "centre_eV": -4.9, "lower_mark_eV": -7.8, "upper_mark_eV": -0.7}}, "states_at_the_fermi_level_per_eV_per_atom": 0.33, "mean_states_per_eV_per_atom_in_ranges_from_the_fermi_level": {"−1.5 to 0 eV": 0.35, "−0.3 to 0 eV": 0.34, "0 to 0.3 eV": 0.31, "0 to 1.5 eV": 0.29}, "shares_at_the_fermi_level_percent": {"Au 5d": 23, "Si 3p": 21, "Cu 3d": 5, "the rest": 51}, "states_at_the_fermi_level_per_eV_per_atom_of_its_element": {"Cu 3d": 0.11, "Au 5d": 0.11, "Si 3p": 0.48}}, "ground_state": {"method": "r²SCAN", "program": "our DFT code", "energy_above_hull_meV_per_atom": 50, "magnetic_order": "none"}, "notes_on_the_results": {"notes": ["Within 1.5 eV of the Fermi level the density of states, per eV and atom and averaged over about 0.1 eV, is highest (0.45) at −1.40 eV. Within 1.5 eV of the Fermi level it is lowest (0.24) at the upper end of that range.", "The rest of the states lies in shells that aren't named, such as most elements' outer s, or in no orbital, as between the atoms. At the Fermi level it is so large that the named shells are a poor description. Most metals' empty p shells aren't projected on, so their neighbours' counts and shares take in part of that weight.", "The remaining notes are on the crystal's structure and ground state.", "Another structure of this formula, one from OQMD in space group P4/mmm too but with its atoms arranged differently, lies 16 meV per atom below the crystal."]}, "run_times": {"this_property": ["Our DFT code, r²SCAN single point with density of states (7 atoms, 405 k-points, 2,560-point k-mesh for the density of states): 52 s on 4 vCPUs (Intel Xeon)."]}}